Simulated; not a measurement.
{"material": "amorphous Sn₅₈In₁₉Si₁₃Ga₁₀ oxide", "family": "amorphous oxide semiconductors", "design": {"base": "Sn", "second": "Si", "second_percent": 13, "third": "Ga", "third_percent": 10, "fourth": "In", "fourth_percent": 19}, "nominal_atomic_percent": {"Ga": 3.5, "In": 6.65, "O": 64.97, "Si": 4.55, "Sn": 20.32}, "method": "One cell of this glass, which learned potentials quenched from the melt and DFT then relaxed. One cell's values scatter about the glass's. Springs kept the hot anions from pairing. So fast a quench leaves more disorder than a real glass has, and the composition may really crystallise or unmix. VASP then calculated the cells in r²SCAN+rVV10 at one k-point, without spin. A cell counts as relaxed if no force is over 0.15 eV/Å. A learned potential proposes how the ions follow a strain or a field, and directions in which it slides are pinned. That can leave one cell's modulus a fifth too high. The moduli are Voigt's averages, an upper bound. Neighbours are counted within 1.32 times the cation's usual distance to its three nearest anions, and their means are over the cations. The mean bond length averages each kind of bond's median. The formation energy is from the elements' crystals and molecules, whose runs had their own cutoff and k-meshes, with no correction. The electrons' responses are plain r²SCAN's. ε∞ is from our DFT code, by perturbation theory on a 3×3×3 mesh, with the cells as VASP had relaxed them. The ions' part of κ is VASP's, with Born charges from a finite field at one k-point. The spectrum is VASP's, of independent electrons on a 3×3×3 mesh, with the empty bands raised by HSE06's shift. Tauc's line is fitted where α is 30,000 to 200,000 per cm, and no gap is given where it ends well below the cells' lowest transitions. The index is at 633 nm, from our DFT code's ε∞, with that spectrum's dispersion.", "check_against_measurements": {"summary": "Against measurements on dense films and bulk glasses of oxides and oxynitrides, this method's mean error, and its root-mean-square error in a change, were: density 1% low and 5% (45 cases); Young's modulus 18% low and 21% (29 cases); index 1% high and 3% (34 cases); dielectric constant κ 3% low and 37% (76 cases); Tauc gap 13% low and 23% (31 cases, and 1 with no value). Over amorphous materials of all sorts, they were 1% high and 2% for 50 bond lengths, and 1% high and 13% for 53 coordination numbers. No formation energy or thermal conductivity was compared. Those cases had ε∞ from VASP's finite field at one k-point, so the index and κ with our DFT code's ε∞ haven't been compared with measurements.", "properties": {"density": {"bar": "met", "least_change_taken_as_resolved": "12%"}, "Young's modulus": {"bar": "missed, with an error in a change of 21% (23% among films), against a bar of 11% and 64% for predicting no change", "least_change_taken_as_resolved": "26%"}, "refractive index": {"bar": "missed, with an error in a change of 4.1% among films, against a bar of 3.5% and 19% for predicting no change", "least_change_taken_as_resolved": "7%"}, "dielectric constant κ": {"bar": "missed, with an error in a change of 37% (45% among films), against a bar of 15% and 90% for predicting no change", "least_change_taken_as_resolved": "57%"}, "mean bond length": {"bar": "missed, with an error in a change of 2.7% among films, against a bar of 2% and 22% for predicting no change", "least_change_taken_as_resolved": "4%"}, "mean coordination number": {"bar": "missed, with an error in a change of 13% (15% among films), against a bar of 10% and 69% for predicting no change", "least_change_taken_as_resolved": "17%"}}}, "atoms_in_the_cell": {"Ga": 4, "In": 6, "O": 63, "Si": 4, "Sn": 20}, "density_g_per_cm3": 6.091, "youngs_modulus_gpa": 126.994, "mean_coordination": 5.647, "mean_bond_length_angstrom": 2.035, "formation_energy_ev_per_atom": -1.931, "static_dielectric_constant": 12.544, "refractive_index": 2.038, "bulk_modulus_gpa": 111.46, "shear_modulus_gpa": 48.467, "electronic_dielectric_constant": 3.989, "hse06_gap_between_levels_at_gamma_ev": 2.681, "failures": [], "structure_from_the_learned_potential": {"cubic_cell_side_angstrom": 10.697, "positions_angstrom": {"Ga": [[3.81, 1.359, 9.208], [8.841, 10.158, 6.648], [9.209, 2.776, 7.772], [9.752, 8.075, 1.125]], "In": [[4.161, 3.664, 0.746], [2.735, 4.569, 3.71], [7.13, 5.412, 2.095], [10.388, 2.423, 4.742], [6.919, 4.924, 7.122], [3.122, 1.466, 6.108]], "O": [[10.537, 7.534, 10.167], [3.964, 2.962, 2.665], [2.191, 5.83, 5.663], [5.388, 1.119, 4.932], [9.778, 3.855, 6.251], [10.487, 6.88, 5.294], [4.209, 7.239, 6.603], [6.556, 7.234, 3.023], [0.116, 10.048, 6.94], [8.722, 1.752, 3.542], [8.765, 5.541, 3.508], [3.472, 3.318, 5.287], [9.991, 10.004, 1.259], [7.501, 1.634, 1.184], [9.007, 8.278, 2.816], [2.959, 3.111, 9.798], [1.858, 10.024, 2.082], [7.47, 5.841, 9.016], [0.656, 10.238, 9.265], [1.78, 7.65, 7.512], [2.849, 0.52, 4.104], [6.093, 8.028, 8.559], [9.052, 3.637, 1.642], [8.629, 1.304, 6.477], [0.58, 2.045, 0.555], [7.164, 10.284, 2.921], [0.656, 4.039, 3.606], [7.432, 3.091, 8.055], [3.487, 9.831, 6.101], [10.006, 6.542, 7.904], [8.858, 9.02, 8.139], [7.654, 0.798, 9.427], [9.789, 3.99, 9.144], [4.858, 5.207, 4.047], [8.855, 6.128, 0.931], [1.537, 4.6, 7.957], [0.17, 0.576, 3.678], [5.329, 2.084, 10.349], [6.064, 10.316, 0.187], [1.158, 9.085, 4.478], [2.356, 0.963, 8.03], [6.771, 3.46, 2.868], [0.958, 1.571, 6.158], [0.635, 5.017, 0.205], [2.282, 8.461, 0.078], [6.523, 3.383, 5.7], [5.841, 8.913, 5.252], [7.148, 6.507, 5.694], [5.061, 5.166, 8.084], [8.779, 9.318, 5.049], [7.949, 8.481, 0.26], [6.72, 10.325, 7.304], [3.405, 6.214, 9.69], [4.353, 10.024, 8.939], [2.971, 5.285, 1.71], [5.234, 7.826, 0.454], [4.71, 9.642, 2.215], [0.542, 6.91, 2.003], [10.633, 1.836, 8.483], [3.666, 7.959, 4.045], [5.794, 5.019, 0.533], [3.037, 0.537, 0.087], [4.708, 1.776, 7.565]], "Si": [[8.053, 2.596, 2.329], [0.802, 0.693, 7.674], [1.54, 10.374, 3.596], [6.631, 1.184, 10.629]], "Sn": [[6.566, 8.837, 1.741], [3.979, 9.477, 0.221], [5.354, 6.997, 4.711], [9.113, 10.324, 3.185], [10.3, 5.102, 2.206], [0.94, 3.295, 9.758], [5.577, 6.357, 9.738], [2.334, 7.991, 5.57], [1.023, 0.135, 0.468], [7.322, 9.494, 9.302], [5.004, 9.141, 7.24], [9.355, 5.828, 9.698], [5.228, 3.116, 4.214], [6.554, 1.667, 6.843], [4.572, 10.076, 4.149], [2.0, 6.581, 0.568], [0.289, 5.43, 6.53], [8.709, 7.284, 4.55], [0.137, 8.484, 8.388], [3.171, 5.767, 7.706]]}}, "structure_relaxed_by_dft": {"cubic_cell_side_angstrom": 10.675, "positions_angstrom": {"Ga": [[3.815, 1.362, 9.188], [8.836, 10.138, 6.644], [9.163, 2.76, 7.807], [9.749, 8.074, 1.132]], "In": [[4.159, 3.639, 0.744], [2.721, 4.553, 3.711], [7.091, 5.42, 2.093], [10.312, 2.41, 4.769], [6.933, 4.91, 7.092], [3.104, 1.462, 6.083]], "O": [[10.52, 7.52, 10.156], [3.947, 2.938, 2.658], [2.182, 5.822, 5.642], [5.4, 1.12, 4.893], [9.704, 3.858, 6.267], [10.463, 6.88, 5.29], [4.201, 7.229, 6.585], [6.52, 7.23, 3.018], [0.133, 10.024, 6.935], [8.645, 1.735, 3.577], [8.734, 5.531, 3.52], [3.477, 3.322, 5.291], [9.945, 10.014, 1.252], [7.506, 1.622, 1.18], [8.968, 8.264, 2.81], [2.971, 3.119, 9.762], [1.823, 9.964, 2.072], [7.455, 5.832, 8.989], [0.661, 10.223, 9.257], [1.792, 7.633, 7.503], [2.842, 0.52, 4.077], [6.081, 8.01, 8.531], [9.1, 3.587, 1.676], [8.632, 1.313, 6.456], [0.62, 2.07, 0.57], [7.126, 10.257, 2.903], [0.64, 4.044, 3.655], [7.373, 3.07, 8.056], [3.473, 9.82, 6.086], [10.006, 6.518, 7.896], [8.859, 8.972, 8.121], [7.706, 0.781, 9.413], [9.748, 3.977, 9.169], [4.854, 5.197, 4.037], [8.828, 6.091, 0.942], [1.527, 4.575, 7.926], [0.156, 0.597, 3.657], [5.342, 2.075, 10.31], [6.069, 10.29, 0.159], [1.133, 9.086, 4.487], [2.353, 0.985, 8.021], [6.752, 3.463, 2.831], [0.943, 1.579, 6.156], [0.659, 5.009, 0.213], [2.28, 8.433, 0.047], [6.54, 3.382, 5.658], [5.83, 8.905, 5.239], [7.13, 6.508, 5.688], [5.052, 5.14, 8.03], [8.758, 9.314, 5.034], [7.945, 8.44, 0.251], [6.723, 10.307, 7.286], [3.396, 6.193, 9.652], [4.317, 9.989, 8.914], [2.987, 5.286, 1.727], [5.217, 7.794, 0.44], [4.693, 9.627, 2.188], [0.545, 6.909, 2.016], [10.607, 1.831, 8.489], [3.648, 7.948, 4.027], [5.778, 5.001, 0.518], [3.042, 0.55, 0.107], [4.708, 1.733, 7.525]], "Si": [[8.042, 2.587, 2.329], [0.803, 0.695, 7.676], [1.521, 10.36, 3.583], [6.651, 1.179, 10.59]], "Sn": [[6.548, 8.808, 1.717], [3.968, 9.457, 0.207], [5.331, 6.986, 4.707], [9.074, 10.309, 3.181], [10.279, 5.101, 2.23], [0.951, 3.302, 9.731], [5.557, 6.33, 9.696], [2.316, 7.985, 5.554], [1.02, 0.157, 0.477], [7.324, 9.457, 9.277], [4.996, 9.13, 7.219], [9.328, 5.826, 9.687], [5.223, 3.117, 4.19], [6.546, 1.663, 6.791], [4.568, 10.061, 4.121], [2.008, 6.564, 0.577], [0.274, 5.407, 6.501], [8.682, 7.279, 4.549], [0.161, 8.461, 8.384], [3.161, 5.744, 7.671]]}}, "run_times": ["r²SCAN response to a field in our DFT code, 4 runs (97 to 100 atoms): 27 to 32 s each on one H100."]}